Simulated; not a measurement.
{"formula": "Na10EuSn12", "space_group": "I-43m", "property": "Mössbauer parameters", "of": {"nucleus": "119Sn"}, "method": {"name": "r²SCAN", "program": "dft", "known_error": "In our tests its isomer shifts missed 27 measured ones by 0.12 mm/s on average, and its splittings were typically a quarter off, and too large for tin(II)."}, "notes": ["The parameters are for atoms at rest. Velocities are for the γ ray of 23.87 keV. The splitting has the sign of eQVzz, for the excited level's tabulated quadrupole moment Q of −132 mb (Stone, IAEA, INDC(NDS)-0833, 2021).", "The hyperfine field rests on the calculated magnetic order, leaves out its orbital and dipolar parts, and isn't given as a value. At Sb in Pd₂MnSb it was 15% too large (Phys. Rev. C 13, OSTI 7362589).", "The isomer shift is against CaSnO₃ or SnO₂, from the density at the nucleus by a straight line that is fitted to the measured shifts of 27 sites. How well it ranks similar crystals hasn't been tested.", "Spin–orbit coupling is left out, which can move the gradients at and beside Eu and Sn. In our tests it moved some heavy elements' by next to nothing, and Bi's in Bi₂Se₃ by over half.", "The gradients are those of the magnetic state, whose order, uneven filling of the orbitals or slight distortion can give a site a gradient or an asymmetry that the structure's symmetry forbids.", "The remaining notes are on the crystal's structure and ground state.", "r²SCAN puts Eu's filled 4f levels too high, which narrows the gap of a compound of divalent Eu or closes it, and its volume can be 5% too small.", "With spin–orbit coupling a gap in r²SCAN is usually too narrow, so it needn't be nearer the real one than the gap without.", "r²SCAN can choose the wrong magnetic order, or give one to a crystal that really has none."], "caution": "The crystal's structure or ground state is in some doubt; see the notes after the results.", "values": {"sites": {"Sn": {"isomer_shift_mm_per_s": 2.27, "quadrupole_splitting_mm_per_s": 0.86, "Vzz_1e21_V_per_m2": -9.76, "asymmetry": 0.65, "Vzz_axis": "at 58° to its shortest bond (to Sn)", "contact_hyperfine_field_T": null}}}, "structure": {"cell": {"a": 11.233}, "sites": [["Na", "8c", 0.1942, 0.1942, 0.1942], ["Na", "12d", 0.25, 0.5, 0], ["Eu", "2a", 0, 0, 0], ["Sn", "24g", 0.0912, 0.0912, 0.7211]], "relaxed_in": "r²SCAN", "starting_structure": "a measured one from the Crystallography Open Database"}, "ground_state": {"method": "r²SCAN", "program": "dft", "energy_above_hull_meV_per_atom": 0, "magnetic_order": "antiferromagnetic"}, "notes_on_the_results": {"notes": ["At Sn the calculation gives a contact hyperfine field of size 1.7 T.", "By Löwdin's projections, Sn's valence shell holds 1.55 s and 2.97 p electrons, of which the p orbital along the axis of Vzz holds 1.12 electrons, and the two across it 0.92 each on average. These counts move charge from anions to cations, so they compare only between sites with like neighbours, and to about 0.03 electron. In our tests an imbalance of under 0.2 electron followed the gradient poorly. In a few test crystals an s electron was worth about +3.6 mm/s of shift, and a p electron −0.4.", "The remaining notes are on the crystal's structure and ground state.", "The spins lie 9.7 Å or more apart and hardly couple, so they would be paramagnetic at all but the lowest temperatures.", "The ground state's band edges weren't searched for again with spin–orbit coupling, so its gap with that may be too wide.", "At its size, the gap in r²SCAN is typically 20 to 40% too narrow, by our tests, and can be under half the real one."]}, "run_times": {"this_property": ["r²SCAN single point with electric field gradients (46 atoms, 32 k-points, spin-polarised): 60 s on 16 vCPUs (AMD EPYC).", "r²SCAN single point (46 atoms, 32 k-points, spin-polarised): 1.7 min on 16 vCPUs (AMD EPYC).", "Together these used 43 vCPU-minutes."]}}